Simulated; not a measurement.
{"formula": "Sr6ZrO8", "space_group": "Fm-3m", "property": "barrier to an ion's migration", "of": {"ion": "Sr", "charge": 2, "mechanism": "vacancy", "path": "the easiest"}, "method": {"name": "HSE06 in a supercell, on paths from nudged elastic bands in the learned potential PET-MAD", "program": "The DFT code, with UPET 0.3.1 and ASE 3.30 for the paths", "known_error": "In our tests on 21 barriers of charged defects in insulators, nearly all of them vacancies, HSE06 missed the measured one by 0.16 eV on average and was too low in 17, where r²SCAN missed by 0.13 eV."}, "notes": ["The barrier is the least energy, above the lowest form of one isolated vacancy, at which the hops that were found join into an endless path. The energy to make the vacancy, its binding to other defects, and zero-point motion are left out.", "The supercell has 60 atoms and repeats every 10.1 Å, with the crystal's lattice held. The vacancy is made by removing Sr²⁺, against a uniform background charge, so no polaron goes with it. The lattice is r²SCAN's, and HSE06's own could give another barrier. The potential has no notion of charge, so its own energies may be those of another charge.", "The potential's own figures and the size corrections come from structures that the learned potential PET-MAD relaxed and DFT didn't. The potential was trained on r²SCAN, and has no notion of charge.", "Each energy has its own size correction, for the strain between the defect and its periodic copies, which the potential finds in a cell of 240 atoms. By a sum over point charges, the charge's interaction with its copies makes the barrier too high by about 0.5 eV divided by the static permittivity, which wasn't calculated.", "HSE06 samples the supercell's whole zone with one special k-point.", "The search follows a limited number of forms and hops, and can miss a lower path.", "Fixed settings of the search for hops, unless a run says otherwise: BFGS relaxes the defect's forms to 0.015 eV/Å or for 150 steps, whichever comes first. Each hop is first relaxed halfway along, in up to 5 of the roomiest ways past the atoms in between. Only hops that may bear on a barrier, and a few more, get a band, by one of those ways. Another way gets one only if its middle lies below that band's top, so a lower way can be missed. A band starts with 5 to 9 images between its ends, and has springs of 1 eV/Å² and the improved tangent. FIRE moves it to 0.3 eV/Å or for 25 steps, and then, with its top image climbing and looser limits for the others, to 0.04 eV/Å or for 80 steps. A band that passes a resting place is split there. A top image that hasn't settled is then moved on its own, by BFGS. A hop is given up if its ends relax to other places, if over 0.12 eV/Å is left on its top image, or if an atom jumps over 2.2 Å between images. In a larger cell BFGS relaxes each form and saddle to 0.01 eV/Å or for 110 steps, with a saddle kept from moving along its unstable mode, or along its band if none is found. It counts as lost there if its fastest atom's distance to one of its 4 nearest neighbours changes by over 0.3 Å. Any band still running 120 minutes into the search is stopped, and so is any relaxation at 180 minutes.", "Fixed settings of the denser bands in PET-MAD: up to 12 hops that still have no saddle, and may decide the easiest path or the barrier that was asked for, get such bands from two starts, and keep the lower. Those have 7 to 35 images between their ends, whatever number the run has set, and springs of 5 eV/Å². FIRE moves them whole for up to 250 steps, and only then do their top images climb, by BFGS. They are given up 220 minutes into the search, and in this potential the search's other two limits on time are 180 minutes longer than usual.", "Fixed settings of DFT's correction of a hop: it takes up to 10 quasi-Newton steps, which start from the potential's force constants and move no atom over 0.2 Å. They end once the next is predicted to change the energy by under 0.02 eV, or 0.06 after the last that is allowed, and that change is added. A saddle whose first forces reach 0.15 eV/Å (rms) is also tested by a step off it, if any step is left. HSE06 takes its own such steps after the semilocal functional's, from that one's geometry and force constants wherever it has settled the cell.", "The remaining notes are on the crystal's structure and ground state.", "The gap in r²SCAN is typically 20 to 30% too narrow, by our tests."], "caution": "Some of these results are doubtful; see the notes after them.", "values": {"barrier_eV": 1.03, "path_crosses_the_crystal": "in all three directions", "hops_calculated_in_DFT": [{"between": "two Sr sites", "length_Å": 3.59, "direction": "along ⟨110⟩", "saddle_above_the_lowest_form_eV": 1.03}], "neighbours_of_the_moving_ion": {"at_the_limiting_saddle": "3 O at 2.28 to 2.46 Å, 1 more O at 3.05 Å and 1 Sr at 3.08 Å", "nearest_other_atom_there": "O at 3.51 Å", "nearest_O_there_had_they_not_moved": "1.99 to 2.47 Å", "nearest_O_when_it_is_on_its_lattice_site": "6 at 2.54 to 2.57 Å"}, "size_correction_in_the_barrier_eV": 0.05, "by_the_learned_potential_alone": {"barrier_eV": 0.93, "energies_along_the_limiting_hop_without_size_correction_eV": [0.01, 0.18, 0.66, 0.88, 0.79, 0.88, 0.65, 0.17, 0.0], "limiting_hop_bows_by_Å": 1.0}}, "structure": {"cell": {"a": 10.145}, "sites": [["Sr", "24d", 0, 0.25, 0.25], ["Zr", "4a", 0, 0, 0], ["O", "8c", 0.25, 0.25, 0.25], ["O", "24e", 0.211, 0, 0]], "relaxed_in": "r²SCAN", "starting_structure": "a calculated one from the Alexandria database"}, "ground_state": {"method": "r²SCAN", "program": "dft", "energy_above_hull_meV_per_atom": 19, "magnetic_order": "none"}, "notes_on_the_results": {"notes": ["In the potential, and before any correction for the cell's size, the limiting hop has a resting place on the way, 0.08 eV below the saddle.", "For comparison, r²SCAN by the DFT code puts the limiting saddle 1.04 eV above the same form of the vacancy, with the same correction for the cell's size, where HSE06 has 1.03.", "On the vacancy and the saddle as r²SCAN had relaxed them, HSE06 found forces of 0.08 and 0.08 eV/Å (rms), for which the change from relaxing, under 0.02 eV, was only estimated.", "Of 3 candidate hops, the potential has a finished band for 1. Those with no finished band include one of 5.07 Å along ⟨100⟩, whose roughly relaxed middle lies at 1.81 eV.", "In the supercell the potential has 0.88 eV for the saddle that limits its own easiest path, and on the same structures, with no atom moved, a second potential, PET-OMat, has 0.98 eV."]}, "run_times": {"this_property": ["HSE06 single point, 3 runs: from 10 s (15 atoms, 16 k-points) to 38 s (59 atoms, 1 k-point, charged cell) on 16 vCPUs (AMD EPYC), summing to 82 s.", "r²SCAN single point, 5 runs: from 6 s (15 atoms, 16 k-points) to 21 s (59 atoms, 1 k-point, charged cell) on 4 vCPUs (AMD EPYC), summing to 76 s.", "The learned potential PET-MAD, relaxations and nudged elastic bands for a vacancy's hops, then single points of the smaller cell in PET-OMat (59 atoms, at least 1 path, minima and saddles relaxed again with 239 atoms): 1.8 min on 16 vCPUs (AMD EPYC).", "The learned potential PET-MAD, finite-difference Hessian to precondition DFT's steps, 2 runs (59 atoms): 44 to 58 s each on 4 vCPUs (AMD EPYC).", "Together these used 62 vCPU-minutes."]}}